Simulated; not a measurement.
{"formula": "C4H6Mn2O6", "space_group": "P2_1/c", "property": "refractive index and optical absorption", "method": {"name": "r²SCAN+U+rVV10 by independent particles, moved to HSE06's gap, without excitons, local fields, phonons or spin–orbit coupling", "program": "dft", "known_error": "We have no test on magnets, and in our tests on 54 other crystals with direct gaps over 1.2 eV, it missed the refractive index measured below the gap by 3% on average."}, "notes": ["In a magnet one shift for all transitions is crude, and those within an ion's own shell, which colour many such crystals, are missing.", "The onsets share the error of HSE06's gap. We have no test on such salts of divalent manganese, and in our tests on ten ionic halides without moments, to which it gave 4 to 6 eV, HSE06 was 1.1 to 2.6 eV narrower than the measured band gap.", "Coordinates of k are in the reciprocal axes of the conventional cell.", "The remaining notes are on the crystal's structure and ground state.", "In our tests on oxides of divalent Mn or Ni, the gap in r²SCAN with a U was mostly too narrow, by up to 1.8 eV.", "r²SCAN+U+rVV10 can choose the wrong magnetic order, or give one to a crystal that really has none."], "values": {"refractive_index_at_long_wavelengths": 1.67, "electronic_permittivity": 2.78, "refractive_index_at_589_nm": 1.69, "refractive_index_at_589_nm_by_polarisation": {"nearly perpendicular to the ab plane": 1.61, "at 8° from a": 1.7, "along b": 1.75}, "birefringence_at_long_wavelengths": 0.129, "birefringence_at_589_nm": 0.138, "abbe_number": 43, "onset_of_direct_absorption_at_1_per_μm_eV": 4.79, "onset_above_band_gap_eV": 0.16, "onset_of_direct_absorption_at_10_per_μm_eV": 5.2, "direct_absorption_at_589_nm_per_μm": 0, "efficiency_of_an_ideal_solar_cell_0.5_μm_thick_by_direct_absorption_percent": 0.0}, "structure": {"cell": {"a": 7.911, "b": 7.407, "c": 5.836, "beta": 92.06}, "sites": [["Mn", "4e", 0.0267, 0.1017, 0.2571], ["H", "4e", 0.194, 0.6851, 0.9247], ["H", "4e", 0.4357, 0.6917, 0.55], ["H", "4e", 0.4926, 0.5297, 0.7585], ["C", "4e", 0.3009, 0.1414, 0.9113], ["C", "4e", 0.4816, 0.0762, 0.9154], ["O", "4e", 0.0746, 0.6596, 0.9097], ["O", "4e", 0.1842, 0.0263, 0.9448], ["O", "4e", 0.2736, 0.1945, 0.3725]], "relaxed_in": "r²SCAN+U+rVV10 (U = 1.7 eV on Mn)", "starting_structure": "a measured one from the Crystallography Open Database"}, "ground_state": {"method": "r²SCAN+U+rVV10", "program": "dft", "energy_above_hull_meV_per_atom": 76, "magnetic_order": "antiferromagnetic"}, "notes_on_the_results": {"notes": ["Every transition is moved up by 1.15 eV, which makes the least direct gap 4.77 eV, as in HSE06. The band gap in HSE06 is 4.64 eV, and without phonons nothing is absorbed between the two.", "The transition across r²SCAN+U+rVV10's least direct gap, at the zone-boundary point k = (0.5, 0.5, 0), is weak: its Kane energy 2|p|²/m is 0.04 eV, as a mean over polarisations. No transition at that point up to 3.0 eV higher has a mean Kane energy of 1 eV.", "Some polarisation reaches 1 per μm at 4.78 eV, and at 4.90 eV all of them do, a spread of 0.12 eV. The first polarisation lies at 28° from c and the last at 17° from a, 81° apart.", "Up to 12 eV, the mean ε₂, smoothed, has peaks of 1.1 at 5.4 eV, 2.5 at 8.3 eV and 2.1 at 10.9 eV."]}, "run_times": {"this_property": ["HSE06 single point with band energies (36 atoms, 16 k-points, bands at 2 k-points, spin-polarised): 70 s on 16 vCPUs (AMD EPYC).", "r²SCAN+U+rVV10 single point with independent-particle optics, 2 runs (36 atoms, 120 k-points, spin-polarised): 1.7 min (1 k-point for the optics, 74 empty bands) and 37 min (105 empty bands) on 16 vCPUs (AMD EPYC).", "Together these used 11 vCPU-hours."]}}